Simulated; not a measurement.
{"formula": "LiH2PO3", "space_group": "Pna2_1", "property": "Raman spectrum", "method": {"name": "harmonic modes at Γ, from force constants, Born charges and Raman tensors by perturbation theory in r²SCAN, with Placzek's formula for a powder's areas at 532 nm and 300 K, off resonance", "program": "The DFT code, with our own scripts for the modes, their symmetries and their areas", "known_error": "In our tests on 40 insulators, half of 110 measured Raman lines were met within 1.4%, and nine in ten within 7%; the line of largest area was the one that is measured strongest in 8 of 10 crystals (whose spectra we took from memory), and no efficiency was set against a measured one."}, "notes": ["Strongest means of largest area. Widths aren't calculated, and a narrow line may stand taller.", "Only a few kinds of bond are examined in naming a mode's motion, so it may also stretch others.", "Stability away from Γ wasn't calculated.", "The remaining notes are on the crystal's structure and ground state.", "The gap in r²SCAN is typically 20 to 30% too narrow, by our tests."], "structure": {"cell": {"a": 11.033, "b": 5.048, "c": 5.154}, "sites": [["Li", "4a", 0.0796, 0.0141, 0], ["H", "4a", 0.1282, 0.5762, 0.396], ["H", "4a", 0.1599, 0.5013, 0.8632], ["P", "4a", 0.1537, 0.32, 0.4836], ["O", "4a", 0.0693, 0.1218, 0.3614], ["O", "4a", 0.1229, 0.3337, 0.7852], ["O", "4a", 0.2124, 0.771, 0.9414]], "relaxed_in": "r²SCAN", "starting_structure": "a calculated one from the Materials Project"}, "values": {"lines_allowed_by_symmetry": 81, "strongest_line_cm-1": 2505, "strongest_line_percent_of_area": 24, "strongest_line_efficiency_1e-9_per_cm_per_sr": 63, "total_efficiency_1e-9_per_cm_per_sr": 270, "lines": [{"frequency_cm-1": 74, "symmetry": "B2", "area_percent_of_strongest": 1, "kinetic_energy_and_motion": "O 57%, P 37%; shifts H₂PO₃ groups"}, {"frequency_cm-1": 77, "symmetry": "A1", "area_percent_of_strongest": 14, "kinetic_energy_and_motion": "O 59%, P 35%; shifts H₂PO₃ groups"}, {"frequency_cm-1": 77, "symmetry": "A2", "area_percent_of_strongest": "<1", "kinetic_energy_and_motion": "O 72%, P 18%"}, {"frequency_cm-1": 80, "symmetry": "A2", "area_percent_of_strongest": "<1", "kinetic_energy_and_motion": "O 78%, P 16%; turns H₂PO₃ groups"}, {"frequency_cm-1": 90, "symmetry": "B1", "area_percent_of_strongest": "<1", "kinetic_energy_and_motion": "O 78%; turns H₂PO₃ groups"}, {"frequency_cm-1": 104, "symmetry": "B1", "area_percent_of_strongest": "<1", "kinetic_energy_and_motion": "O 79%, P 18%; turns H₂PO₃ groups"}, {"frequency_cm-1": 127, "symmetry": "A1", "area_percent_of_strongest": 3, "kinetic_energy_and_motion": "O 90%; turns H₂PO₃ groups"}, {"frequency_cm-1": 129, "symmetry": "A2", "area_percent_of_strongest": "<1", "kinetic_energy_and_motion": "O 63%, P 27%; shifts H₂PO₃ groups"}, {"frequency_cm-1": 137, "symmetry": "B1", "area_percent_of_strongest": "<1", "kinetic_energy_and_motion": "O 59%, P 33%; shifts H₂PO₃ groups"}, {"frequency_cm-1": 139, "symmetry": "A1", "area_percent_of_strongest": 1, "kinetic_energy_and_motion": "O 55%, P 33%; shifts H₂PO₃ groups"}, {"frequency_cm-1": 142, "symmetry": "B2", "area_percent_of_strongest": 1, "kinetic_energy_and_motion": "O 75%, P 21%; shifts H₂PO₃ groups"}, {"frequency_cm-1": 146, "symmetry": "A2", "area_percent_of_strongest": "<1", "kinetic_energy_and_motion": "O 72%, P 21%; turns H₂PO₃ groups"}, {"frequency_cm-1": 157, "symmetry": "A1", "area_percent_of_strongest": 3, "kinetic_energy_and_motion": "O 89%; turns H₂PO₃ groups"}, {"frequency_cm-1": 171, "symmetry": "B2", "area_percent_of_strongest": "<1", "kinetic_energy_and_motion": "O 90%; turns H₂PO₃ groups"}, {"frequency_cm-1": 173, "symmetry": "A2", "area_percent_of_strongest": "<1", "kinetic_energy_and_motion": "O 65%, P 24%"}, {"frequency_cm-1": 179, "symmetry": "B1", "area_percent_of_strongest": "<1", "kinetic_energy_and_motion": "O 73%, P 19%; turns H₂PO₃ groups"}, {"frequency_cm-1": 179, "symmetry": "B2", "area_percent_of_strongest": "<1", "kinetic_energy_and_motion": "O 76%, P 16%; turns H₂PO₃ groups"}, {"frequency_cm-1": 273, "symmetry": "B1", "area_percent_of_strongest": "<1", "kinetic_energy_and_motion": "O 75%"}, {"frequency_cm-1": 275, "symmetry": "A2", "area_percent_of_strongest": "<1", "kinetic_energy_and_motion": "O 68%, P 28%; shifts H₂PO₃ groups"}, {"frequency_cm-1": 294, "symmetry": "A1", "area_percent_of_strongest": 1, "kinetic_energy_and_motion": "O 71%, Li 20%; turns H₂PO₃ groups"}, {"frequency_cm-1": 311, "symmetry": "B2", "area_percent_of_strongest": 1, "kinetic_energy_and_motion": "O 81%; turns H₂PO₃ groups"}, {"frequency_cm-1": 335, "symmetry": "A2", "area_percent_of_strongest": "<1", "kinetic_energy_and_motion": "Li 74%, O 21%"}, {"frequency_cm-1": 350, "symmetry": "A1", "area_percent_of_strongest": "<1", "kinetic_energy_and_motion": "Li 61%, O 29%"}, {"frequency_cm-1": 382, "symmetry": "B1", "area_percent_of_strongest": 3, "kinetic_energy_and_motion": "Li 72%, O 24%"}, {"frequency_cm-1": 383, "symmetry": "B2", "area_percent_of_strongest": "<1", "kinetic_energy_and_motion": "Li 60%, O 32%"}, {"frequency_cm-1": 387, "symmetry": "A1", "area_percent_of_strongest": 5, "kinetic_energy_and_motion": "Li 65%, O 27%"}, {"frequency_cm-1": 403, "symmetry": "B2", "area_percent_of_strongest": "<1", "kinetic_energy_and_motion": "Li 67%, O 24%"}, {"frequency_cm-1": 424, "symmetry": "A2", "area_percent_of_strongest": "<1", "kinetic_energy_and_motion": "Li 62%, O 34%"}, {"frequency_cm-1": 427, "symmetry": "B2", "area_percent_of_strongest": 3, "kinetic_energy_and_motion": "O 67%, Li 18%; bends H₂PO₃ groups"}, {"frequency_cm-1": 429, "symmetry": "A1", "area_percent_of_strongest": 2, "kinetic_energy_and_motion": "O 66%, Li 16%, P 16%; bends H₂PO₃ groups"}, {"frequency_cm-1": 430, "symmetry": "B1", "area_percent_of_strongest": 2, "kinetic_energy_and_motion": "O 55%, Li 38%"}, {"frequency_cm-1": 446, "symmetry": "A2", "area_percent_of_strongest": "<1", "kinetic_energy_and_motion": "Li 65%, O 29%"}, {"frequency_cm-1": 454, "symmetry": "B1", "area_percent_of_strongest": 1, "kinetic_energy_and_motion": "Li 77%, O 19%"}, {"frequency_cm-1": 460, "symmetry": "A2", "area_percent_of_strongest": "<1", "kinetic_energy_and_motion": "O 47%, Li 39%"}, {"frequency_cm-1": 470, "symmetry": "B2", "area_percent_of_strongest": 1, "kinetic_energy_and_motion": "Li 71%, O 20%"}, {"frequency_cm-1": 477, "symmetry": "B1", "area_percent_of_strongest": 3, "kinetic_energy_and_motion": "O 44%, Li 40%; bends H₂PO₃ groups"}, {"frequency_cm-1": 478, "symmetry": "A1", "area_percent_of_strongest": 1, "kinetic_energy_and_motion": "Li 80%"}, {"frequency_cm-1": 501, "symmetry": "A1", "area_percent_of_strongest": "<1", "kinetic_energy_and_motion": "O 64%, Li 26%; bends H₂PO₃ groups"}, {"frequency_cm-1": 521, "symmetry": "A2", "area_percent_of_strongest": 1, "kinetic_energy_and_motion": "O 63%, Li 28%; bends H₂PO₃ groups"}, {"frequency_cm-1": 526, "symmetry": "B2", "area_percent_of_strongest": 3, "kinetic_energy_and_motion": "O 56%, P 25%, Li 16%; bends H₂PO₃ groups"}, {"frequency_cm-1": 526, "symmetry": "B1", "area_percent_of_strongest": "<1", "kinetic_energy_and_motion": "O 57%, Li 35%; bends H₂PO₃ groups"}, {"frequency_cm-1": 546, "symmetry": "A1", "area_percent_of_strongest": 4, "kinetic_energy_and_motion": "O 52%, P 36%; bends H₂PO₃ groups"}, {"frequency_cm-1": 555, "symmetry": "B1", "area_percent_of_strongest": 2, "kinetic_energy_and_motion": "O 56%, P 37%; bends H₂PO₃ groups"}, {"frequency_cm-1": 565, "symmetry": "A2", "area_percent_of_strongest": 2, "kinetic_energy_and_motion": "O 60%, P 34%; bends H₂PO₃ groups"}, {"frequency_cm-1": 576, "symmetry": "B2", "area_percent_of_strongest": "<1", "kinetic_energy_and_motion": "Li 39%, O 39%, P 19%; bends H₂PO₃ groups"}, {"frequency_cm-1": 881, "symmetry": "A2", "area_percent_of_strongest": "<1", "kinetic_energy_and_motion": "O 69%, P 24%; stretches P–O"}, {"frequency_cm-1": 885, "symmetry": "A1", "area_percent_of_strongest": 23, "kinetic_energy_and_motion": "O 70%, P 27%; stretches P–O"}, {"frequency_cm-1": 894, "symmetry": "B1", "area_percent_of_strongest": 3, "kinetic_energy_and_motion": "O 70%, P 24%; stretches P–O"}, {"frequency_cm-1": 894, "symmetry": "B2", "area_percent_of_strongest": 2, "kinetic_energy_and_motion": "O 69%, P 27%; stretches P–O"}, {"frequency_cm-1": 943, "symmetry": "A1", "area_percent_of_strongest": 5, "kinetic_energy_and_motion": "H 94%; bends H₂PO₃ groups"}, {"frequency_cm-1": 945, "symmetry": "B2", "area_percent_of_strongest": 4, "kinetic_energy_and_motion": "H 92%; bends H₂PO₃ groups"}, {"frequency_cm-1": 953, "symmetry": "A2", "area_percent_of_strongest": "<1", "kinetic_energy_and_motion": "H 89%; bends H₂PO₃ groups"}, {"frequency_cm-1": 955, "symmetry": "B1", "area_percent_of_strongest": "<1", "kinetic_energy_and_motion": "H 92%; bends H₂PO₃ groups"}, {"frequency_cm-1": 1016, "symmetry": "A2", "area_percent_of_strongest": 2, "kinetic_energy_and_motion": "H 90%; bends H₂PO₃ groups"}, {"frequency_cm-1": 1017, "symmetry": "B1", "area_percent_of_strongest": "<1", "kinetic_energy_and_motion": "H 89%; bends H₂PO₃ groups"}, {"frequency_cm-1": 1019, "symmetry": "B2", "area_percent_of_strongest": 7, "kinetic_energy_and_motion": "H 63%, P 19%, O 18%; bends H₂PO₃ groups"}, {"frequency_cm-1": 1019, "symmetry": "A1", "area_percent_of_strongest": 11, "kinetic_energy_and_motion": "H 85%; bends H₂PO₃ groups"}, {"frequency_cm-1": 1024, "symmetry": "A1", "area_percent_of_strongest": 12, "kinetic_energy_and_motion": "H 60%, O 20%, P 19%; bends H₂PO₃ groups"}, {"frequency_cm-1": 1028, "symmetry": "B2", "area_percent_of_strongest": 4, "kinetic_energy_and_motion": "H 79%, O 16%; bends H₂PO₃ groups"}, {"frequency_cm-1": 1046, "symmetry": "B1", "area_percent_of_strongest": 3, "kinetic_energy_and_motion": "H 89%; bends H₂PO₃ groups"}, {"frequency_cm-1": 1047, "symmetry": "A2", "area_percent_of_strongest": 12, "kinetic_energy_and_motion": "H 88%; bends H₂PO₃ groups"}, {"frequency_cm-1": 1051, "symmetry": "B2", "area_percent_of_strongest": 12, "kinetic_energy_and_motion": "O 49%, H 43%"}, {"frequency_cm-1": 1052, "symmetry": "A1", "area_percent_of_strongest": 25, "kinetic_energy_and_motion": "O 51%, H 39%; stretches P–O symmetrically"}, {"frequency_cm-1": 1092, "symmetry": "B1", "area_percent_of_strongest": "<1", "kinetic_energy_and_motion": "O 66%, P 29%; stretches P–O symmetrically"}, {"frequency_cm-1": 1093, "symmetry": "A2", "area_percent_of_strongest": 1, "kinetic_energy_and_motion": "O 68%, P 29%; stretches P–O symmetrically"}, {"frequency_cm-1": 1163, "symmetry": "B1", "area_percent_of_strongest": 1, "kinetic_energy_and_motion": "O 55%, P 44%; stretches P–O antisymmetrically"}, {"frequency_cm-1": 1163, "symmetry": "A1", "area_percent_of_strongest": 3, "kinetic_energy_and_motion": "O 57%, P 38%; stretches P–O antisymmetrically"}, {"frequency_cm-1": 1175, "symmetry": "B2", "area_percent_of_strongest": "<1", "kinetic_energy_and_motion": "O 56%, P 37%; stretches P–O antisymmetrically"}, {"frequency_cm-1": 1246, "symmetry": "A2", "area_percent_of_strongest": 3, "kinetic_energy_and_motion": "O 49%, P 36%; stretches P–O antisymmetrically"}, {"frequency_cm-1": 1323, "symmetry": "B1", "area_percent_of_strongest": "<1", "kinetic_energy_and_motion": "H 91%; bends H₂PO₃ groups"}, {"frequency_cm-1": 1333, "symmetry": "A1", "area_percent_of_strongest": "<1", "kinetic_energy_and_motion": "H 87%; bends H₂PO₃ groups"}, {"frequency_cm-1": 1333, "symmetry": "A2", "area_percent_of_strongest": "<1", "kinetic_energy_and_motion": "H 82%; bends H₂PO₃ groups"}, {"frequency_cm-1": 1336, "symmetry": "B2", "area_percent_of_strongest": "<1", "kinetic_energy_and_motion": "H 86%; bends H₂PO₃ groups"}, {"frequency_cm-1": 2503, "symmetry": "B1", "area_percent_of_strongest": 7, "kinetic_energy_and_motion": "H 97%; stretches P–H"}, {"frequency_cm-1": 2504, "symmetry": "B2", "area_percent_of_strongest": 21, "kinetic_energy_and_motion": "H 97%; stretches P–H"}, {"frequency_cm-1": 2505, "symmetry": "A1", "area_percent_of_strongest": 100, "kinetic_energy_and_motion": "H 97%; stretches P–H"}, {"frequency_cm-1": 2505, "symmetry": "A2", "area_percent_of_strongest": 3, "kinetic_energy_and_motion": "H 97%; stretches P–H"}, {"frequency_cm-1": 2642, "symmetry": "A1", "area_percent_of_strongest": 45, "kinetic_energy_and_motion": "H 92%; stretches O–H"}, {"frequency_cm-1": 2646, "symmetry": "B2", "area_percent_of_strongest": 22, "kinetic_energy_and_motion": "H 92%; stretches O–H"}, {"frequency_cm-1": 2704, "symmetry": "B1", "area_percent_of_strongest": 4, "kinetic_energy_and_motion": "H 93%; stretches O–H"}, {"frequency_cm-1": 2733, "symmetry": "A2", "area_percent_of_strongest": 18, "kinetic_energy_and_motion": "H 93%; stretches O–H"}], "optical_modes_by_where_symmetry_allows_them": {"Raman": "21A2", "Raman and infrared": "20A1 + 20B1 + 20B2"}, "mean_electronic_permittivity": 2.33}, "ground_state": {"method": "r²SCAN", "program": "dft", "energy_above_hull_meV_per_atom": 2, "magnetic_order": "none"}, "notes_on_the_results": {"notes": ["A spectrum might not resolve the strongest and the lines at 2503.5, 2504.4 and 2505.2 cm⁻¹. As one line, they would have an efficiency of 81.5 × 10⁻⁹ per cm and steradian, but only vibrations that symmetry makes equal count as one line here.", "In the vibration at 2505 cm⁻¹, with the largest move of an atom taken as 0.1 Å, the first-order changes of length include +0.10 Å for P–H (1.40 Å long).", "For the three strongest lines, the sites with at least 15% of the kinetic energy are: H1 (97%) in the A1 line at 2505 cm⁻¹; H2 (92%) in the A1 line at 2642 cm⁻¹; O3 (42%) and H1 (37%) in the A1 line at 1052 cm⁻¹. An element's sites are numbered in the structure's order.", "Polar modes are given at their transverse frequencies, with only the Raman area that is scattered within about 15 cm⁻¹ of those. Their longitudinal and oblique waves scatter at other frequencies, up to 2757 cm⁻¹, and are left out of the lines, the total and the shares."]}, "run_times": {"this_property": ["r²SCAN DFPT Γ-point phonons, permittivity and Born charges with their ground state (28 atoms, 32 k-points, further k-points of its own for the field's response): 38 s on 16 vCPUs (AMD EPYC).", "r²SCAN DFPT Raman tensors and χ⁽²⁾ with their ground state (28 atoms, 18 k-points, 32-point k-mesh for the density and further k-points of its own for the field's response): 37 s on 16 vCPUs (AMD EPYC).", "Together these used 20 vCPU-minutes."]}}